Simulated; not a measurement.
{"formula": "ScMg2", "space_group": "I4/mmm", "property": "electric field gradients and quadrupole couplings", "method": {"name": "r²SCAN", "program": "dft", "known_error": "In our tests on 74 crystals, 83 quadrupole couplings of various elements lay typically 10% from the measured ones, and within 25% four times in five, though small ones can be far off."}, "notes": ["The gradients are for atoms at rest. Vzz is the tensor's principal value of largest size. A coupling is the size of eQVzz/h, for the isotope's tabulated quadrupole moment Q (Stone, IAEA, INDC(NDS)-0833, 2021)."], "caution": "Some of these results are doubtful; see the notes after them.", "values": {"sites": {"Sc": {"Vzz_1e21_V_per_m2": -0.8, "asymmetry": 0.0, "Vzz_axis": "along c", "isotope": "45Sc", "quadrupole_coupling_size_MHz": 4.28, "highest_NQR_line_MHz": 0.917}, "Mg": {"Vzz_1e21_V_per_m2": -0.23, "asymmetry": 0.0, "isotope": "25Mg", "quadrupole_coupling_size_MHz": 1.12, "highest_NQR_line_MHz": 0.337}}}, "structure": {"cell": {"a": 3.214, "c": 13.381}, "sites": [["Sc", "2a", 0, 0, 0], ["Mg", "4e", 0, 0, 0.3314]], "relaxed_in": "r²SCAN", "starting_structure": "a calculated one from the Alexandria database"}, "ground_state": {"method": "r²SCAN", "program": "dft", "energy_above_hull_meV_per_atom": 6, "magnetic_order": "none"}, "notes_on_the_results": {"notes": ["At Mg, a coarser mesh of k-points may change the gradient by up to a quarter, or by 0.04 × 10²¹ V/m² where it is small."]}, "run_times": {"this_property": ["r²SCAN single point with electric field gradients (3 atoms, 15,552 k-points): 9 s on 16 vCPUs (AMD EPYC).", "r²SCAN single point with electric field gradients (3 atoms, 6,561 k-points): 11 s on 4 vCPUs (AMD EPYC).", "Together these used 3.1 vCPU-minutes."]}}